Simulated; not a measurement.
{"formula": "La3Pd2Ga9", "space_group": "Immm", "property": "plasma frequency and Fermi velocity", "method": {"name": "r²SCAN", "program": "The DFT code and BoltzTraP2 26.3.1", "known_error": "In our tests on 28 metals, its plasma frequencies missed the measured ones by 13% in the median and were mostly too high, most of all in the magnets Fe and FeSn, at 1.7 and 2.6 times the measured."}, "notes": ["BoltzTraP2 interpolated the bands from 901 irreducible k-points. The sums over the Fermi surface are at 300 K, without spin–orbit coupling. The plasma frequency is Drude's, unscreened. All electrons are taken to have one mean free path λ, which isn't calculated. Correlations that make electrons heavier are left out."], "structure": {"cell": {"a": 4.386, "b": 9.748, "c": 12.918}, "sites": [["La", "2a", 0, 0, 0], ["La", "4i", 0, 0, 0.3117], ["Pd", "4h", 0, 0.2122, 0.5], ["Ga", "2d", 0.5, 0, 0.5], ["Ga", "8l", 0, 0.2762, 0.1347], ["Ga", "8l", 0, 0.3665, 0.3379]], "relaxed_in": "r²SCAN", "starting_structure": "a calculated one from the Alexandria database"}, "values": {"plasma_frequency_eV": 2.87, "rms_fermi_velocity_1e5_m_per_s": 4.77, "resistivity_times_mean_free_path_1e-16_ohm_m2": 30.1, "lowest_plasma_frequency_eV": 2.64, "highest_plasma_frequency_eV": 3.27, "resistivity_times_mean_free_path_along_best_axis_1e-16_ohm_m2": 23.8, "resistivity_times_mean_free_path_along_worst_axis_1e-16_ohm_m2": 39.1}, "ground_state": {"method": "r²SCAN", "program": "dft", "energy_above_hull_meV_per_atom": 57, "magnetic_order": "none"}, "notes_on_the_results": {"notes": ["The plasma frequency is 3.27 eV along a, 2.66 along b and 2.64 along c, with a root mean square of 2.87. On their own k-mesh, these sums have 0.27 states per eV and atom at the Fermi level.", "The resistivity times λ is 23.8 × 10⁻¹⁶ Ω m² along a, 31.2 along b and 39.1 along c, with a harmonic mean of 30.1."]}, "run_times": {"this_property": ["r²SCAN single point with band energies, 7 runs (14 atoms, 160 k-points): from 12 s (bands at 54 k-points) to 84 s (bands at 320 k-points) on 16 vCPUs, summing to 4.4 min.", "BoltzTraP2, band interpolation and Boltzmann transport, 4 runs (14 atoms, 6 bands): from 2 s (54 irreducible k-points) to 6 s (901 irreducible k-points) on 4 vCPUs (AMD EPYC), summing to 13 s.", "Together these used 72 vCPU-minutes."]}}